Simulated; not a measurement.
{"material": "amorphous Ga₀.₆Ti₀.₄O₁.₇ on 4H-SiC", "family": "amorphous insulators on GaN and silicon carbide", "design": {"channel": "4H-SiC", "host": "Ga", "guest": "Ti", "share": 0.4, "nitrogen": 0}, "what": "one periodic stack of amorphous Ga₀.₆Ti₀.₄O₁.₇ and 4H-SiC(0001), with two interfaces", "formula": "Ga24Ti16C120H24O80Si120", "method": "Quenched from the melt with the learned potential PET-MAD, and partly relaxed in r²SCAN with the channel's inner planes held. The barriers use this stack's line-up, HSE06 edges for the channel, and dielectric-dependent PBE0 edges for the vibrating glass. The channel is two mirrored halves, whose backs are capped with hydrogen and face each other across a gap.", "check_against_measurements": {"summary": "Barriers for holes were compared with 18 photoemission values from three groups, mostly of simple oxides on GaN. A change of insulator within one group's values was 0.63 eV off, against 1.03 eV for predicting no change, but among the metal oxides alone it was hardly better than predicting no change. Barriers for electrons failed the same check (1.6 eV off, no better than no change), and oxynitrides, the interface's own dipole and the other properties are unchecked.", "properties": {"barrier for holes": {"bar": "missed, with an error in a change of 0.63 eV, where 0.5 was allowed and predicting no change gives 1.03", "least_change_taken_as_resolved": "0.65 eV"}}, "failed": {"barrier for electrons": "an error in a change of 1.63 eV, against a bar of 0.50 and 1.60 for predicting no change"}}, "known_limit": "Against 12 measured cases on GaN and SiC, ten of this method's conduction edges were within about 0.8 eV, as often high as low. MgO's was about 3 eV too low, and that of an oxide of Al and Ti 1.5 eV too high. So a change in the barrier for electrons between insulators was no better than predicting none.", "caveats": ["By our own rule, a cell is partly crystallised if its cations' strongest Bragg peak is over half a perfect crystal's. Glassy ones have 0.15 to 0.4 of it, and some lie between.", "The hybrid's gaps of these glasses can miss those of real films by about 2 eV either way. Silica's is 9.9 eV against a measured 8.9 (Afanas'ev and Stesmans, 2000), and MgO's barriers on GaN are 2.3 eV for holes and 0.1 for electrons, against a measured 1.2 and 2.8 (Supardan and colleagues, 2019)."], "quench_ps": 14.4, "partly_crystallised": false, "strongest_bragg_peak_of_the_cations": 0.266, "barriers_ev": {"electrons": -0.189, "holes": 2.616}, "r2scan_gap_at_one_k_point_ev": 1.586, "largest_force_left_ev_angstrom": 0.038, "structure_from_learned_potential": {"lattice_angstrom": [[9.228, 5.328, 0.0], [-9.228, 5.328, 0.0], [0.0, 0.0, 44.843]], "sites_fractional": [["Si", 0.9966, 0.5032, 0.612], ["Si", 0.1629, 0.8345, 0.6117], ["Si", 0.9976, 0.0017, 0.6106], ["Si", 0.1605, 0.3317, 0.6128], ["Si", 0.3314, 0.6683, 0.6119], ["Si", 0.3325, 0.17, 0.6118], ["Si", 0.4995, 0.5056, 0.6127], ["Si", 0.6667, 0.8411, 0.6103], ["Si", 0.4989, 0.0055, 0.61], ["Si", 0.6668, 0.3389, 0.6106], ["Si", 0.8337, 0.6716, 0.6107], ["Si", 0.8316, 0.1732, 0.6099], ["C", 0.1648, 0.6682, 0.5978], ["C", 0.3307, 0.0015, 0.5975], ["C", 0.1663, 0.1691, 0.5974], ["C", 0.3301, 0.5002, 0.5985], ["C", 0.4974, 0.8366, 0.5971], ["C", 0.4998, 0.3381, 0.5977], ["C", 0.6662, 0.6723, 0.5978], ["C", 0.8325, 0.0059, 0.5963], ["C", 0.665, 0.1712, 0.5962], ["C", 0.8319, 0.5034, 0.5968], ["C", 0.9994, 0.8363, 0.5965], ["C", 0.9985, 0.338, 0.5972], ["Si", 0.1662, 0.6666, 0.5555], ["Si", 0.3324, 1.0, 0.5552], ["Si", 0.1669, 0.1674, 0.5554], ["Si", 0.3324, 0.4995, 0.5559], ["Si", 0.4993, 0.8337, 0.555], ["Si", 0.4999, 0.3344, 0.5554], ["Si", 0.6665, 0.6675, 0.5554], ["Si", 0.8333, 0.001, 0.5547], ["Si", 0.6664, 0.1674, 0.5545], ["Si", 0.8331, 0.5004, 0.555], ["Si", 0.0001, 0.8339, 0.5549], ["Si", 0.0001, 0.3344, 0.5552], ["C", 0.1667, 0.5, 0.5411], ["C", 0.3333, 0.8333, 0.5411], ["C", 0.1667, 1.0, 0.5411], ["C", 0.3333, 0.3333, 0.5411], ["C", 0.5, 0.6667, 0.5411], ["C", 0.5, 0.1667, 0.5411], ["C", 0.6667, 0.5, 0.5411], ["C", 0.8333, 0.8333, 0.5411], ["C", 0.6667, 1.0, 0.5411], ["C", 0.8333, 0.3333, 0.5411], ["C", 0.0, 0.6667, 0.5411], ["C", 0.0, 0.1667, 0.5411], ["Si", 0.1667, 0.5, 0.4988], ["Si", 0.3333, 0.8333, 0.4988], ["Si", 0.1667, 1.0, 0.4988], ["Si", 0.3333, 0.3333, 0.4988], ["Si", 0.5, 0.6667, 0.4988], ["Si", 0.5, 0.1667, 0.4988], ["Si", 0.6667, 0.5, 0.4988], ["Si", 0.8333, 0.8333, 0.4988], ["Si", 0.6667, 1.0, 0.4988], ["Si", 0.8333, 0.3333, 0.4988], ["Si", 0.0, 0.6667, 0.4988], ["Si", 0.0, 0.1667, 0.4988], ["C", 0.1667, 0.6667, 0.4848], ["C", 0.3333, 0.0, 0.4848], ["C", 0.1667, 0.1667, 0.4848], ["C", 0.3333, 0.5, 0.4848], ["C", 0.5, 0.8333, 0.4848], ["C", 0.5, 0.3333, 0.4848], ["C", 0.6667, 0.6667, 0.4848], ["C", 0.8333, 0.0, 0.4848], ["C", 0.6667, 0.1667, 0.4848], ["C", 0.8333, 0.5, 0.4848], ["C", 0.0, 0.8333, 0.4848], ["C", 0.0, 0.3333, 0.4848], ["Si", 0.1667, 0.6667, 0.4427], ["Si", 0.3333, 0.0, 0.4427], ["Si", 0.1667, 0.1667, 0.4427], ["Si", 0.3333, 0.5, 0.4427], ["Si", 0.5, 0.8333, 0.4427], ["Si", 0.5, 0.3333, 0.4427], ["Si", 0.6667, 0.6667, 0.4427], ["Si", 0.8333, 0.0, 0.4427], ["Si", 0.6667, 0.1667, 0.4427], ["Si", 0.8333, 0.5, 0.4427], ["Si", 0.0, 0.8333, 0.4427], ["Si", 0.0, 0.3333, 0.4427], ["C", 1.0, 0.5, 0.4288], ["C", 0.1667, 0.8333, 0.4288], ["C", 0.0, 0.0, 0.4288], ["C", 0.1667, 0.3333, 0.4288], ["C", 0.3333, 0.6667, 0.4288], ["C", 0.3333, 0.1667, 0.4288], ["C", 0.5, 0.5, 0.4288], ["C", 0.6667, 0.8333, 0.4288], ["C", 0.5, 1.0, 0.4288], ["C", 0.6667, 0.3333, 0.4288], ["C", 0.8333, 0.6667, 0.4288], ["C", 0.8333, 0.1667, 0.4288], ["Si", 1.0, 0.5, 0.3865], ["Si", 0.1667, 0.8333, 0.3865], ["Si", 0.0, 0.0, 0.3865], ["Si", 0.1667, 0.3333, 0.3865], ["Si", 0.3333, 0.6667, 0.3865], ["Si", 0.3333, 0.1667, 0.3865], ["Si", 0.5, 0.5, 0.3865], ["Si", 0.6667, 0.8333, 0.3865], ["Si", 0.5, 1.0, 0.3865], ["Si", 0.6667, 0.3333, 0.3865], ["Si", 0.8333, 0.6667, 0.3865], ["Si", 0.8333, 0.1667, 0.3865], ["C", 0.1667, 0.6667, 0.3725], ["C", 0.3333, 0.0, 0.3725], ["C", 0.1667, 0.1667, 0.3725], ["C", 0.3333, 0.5, 0.3725], ["C", 0.5, 0.8333, 0.3725], ["C", 0.5, 0.3333, 0.3725], ["C", 0.6667, 0.6667, 0.3725], ["C", 0.8333, 0.0, 0.3725], ["C", 0.6667, 0.1667, 0.3725], ["C", 0.8333, 0.5, 0.3725], ["C", 0.0, 0.8333, 0.3725], ["C", 0.0, 0.3333, 0.3725], ["H", 0.1667, 0.6667, 0.3486], ["H", 0.3333, 0.0, 0.3486], ["H", 0.1667, 0.1667, 0.3486], ["H", 0.3333, 0.5, 0.3486], ["H", 0.5, 0.8333, 0.3486], ["H", 0.5, 0.3333, 0.3486], ["H", 0.6667, 0.6667, 0.3486], ["H", 0.8333, 0.0, 0.3486], ["H", 0.6667, 0.1667, 0.3486], ["H", 0.8333, 0.5, 0.3486], ["H", 0.0, 0.8333, 0.3486], ["H", 0.0, 0.3333, 0.3486], ["Si", 0.0039, 0.5062, 0.9978], ["Si", 0.1696, 0.8384, 0.0011], ["Si", 0.9999, 0.0023, 0.0004], ["Si", 0.1671, 0.3321, 0.9979], ["Si", 0.3335, 0.6698, 0.9991], ["Si", 0.3333, 0.1686, 0.0008], ["Si", 0.5002, 0.5022, 0.0001], ["Si", 0.6647, 0.8329, 0.001], ["Si", 0.4998, 0.0014, 0.0006], ["Si", 0.6687, 0.3349, 0.9982], ["Si", 0.8337, 0.6686, 0.0005], ["Si", 0.8317, 0.1667, 0.0003], ["C", 0.1684, 0.6698, 0.0139], ["C", 0.3352, 0.0036, 0.0149], ["C", 0.1665, 0.1678, 0.0142], ["C", 0.3313, 0.5014, 0.013], ["C", 0.4991, 0.8339, 0.0141], ["C", 0.5014, 0.335, 0.0135], ["C", 0.6666, 0.6681, 0.0146], ["C", 0.8325, 0.0, 0.0144], ["C", 0.6666, 0.1679, 0.0138], ["C", 0.8353, 0.5013, 0.0132], ["C", 0.0014, 0.8365, 0.0141], ["C", 0.0005, 0.3357, 0.0121], ["Si", 0.1668, 0.6668, 0.0559], ["Si", 0.3337, 0.0007, 0.0565], ["Si", 0.1666, 0.1671, 0.0561], ["Si", 0.3325, 0.5001, 0.0555], ["Si", 0.4995, 0.8331, 0.0562], ["Si", 0.5005, 0.3337, 0.0557], ["Si", 0.6666, 0.6668, 0.0563], ["Si", 0.8332, 1.0, 0.0563], ["Si", 0.6667, 0.1672, 0.0559], ["Si", 0.8337, 0.4999, 0.0555], ["Si", 0.0003, 0.834, 0.0561], ["Si", 0.0003, 0.3342, 0.0551], ["C", 0.1667, 0.5, 0.0701], ["C", 0.3333, 0.8333, 0.0701], ["C", 0.1667, 1.0, 0.0701], ["C", 0.3333, 0.3333, 0.0701], ["C", 0.5, 0.6667, 0.0701], ["C", 0.5, 0.1667, 0.0701], ["C", 0.6667, 0.5, 0.0701], ["C", 0.8333, 0.8333, 0.0701], ["C", 0.6667, 1.0, 0.0701], ["C", 0.8333, 0.3333, 0.0701], ["C", 0.0, 0.6667, 0.0701], ["C", 0.0, 0.1667, 0.0701], ["Si", 0.1667, 0.5, 0.1123], ["Si", 0.3333, 0.8333, 0.1123], ["Si", 0.1667, 1.0, 0.1123], ["Si", 0.3333, 0.3333, 0.1123], ["Si", 0.5, 0.6667, 0.1123], ["Si", 0.5, 0.1667, 0.1123], ["Si", 0.6667, 0.5, 0.1123], ["Si", 0.8333, 0.8333, 0.1123], ["Si", 0.6667, 1.0, 0.1123], ["Si", 0.8333, 0.3333, 0.1123], ["Si", 0.0, 0.6667, 0.1123], ["Si", 0.0, 0.1667, 0.1123], ["C", 0.1667, 0.6667, 0.1264], ["C", 0.3333, 0.0, 0.1264], ["C", 0.1667, 0.1667, 0.1264], ["C", 0.3333, 0.5, 0.1264], ["C", 0.5, 0.8333, 0.1264], ["C", 0.5, 0.3333, 0.1264], ["C", 0.6667, 0.6667, 0.1264], ["C", 0.8333, 0.0, 0.1264], ["C", 0.6667, 0.1667, 0.1264], ["C", 0.8333, 0.5, 0.1264], ["C", 0.0, 0.8333, 0.1264], ["C", 0.0, 0.3333, 0.1264], ["Si", 0.1667, 0.6667, 0.1685], ["Si", 0.3333, 0.0, 0.1685], ["Si", 0.1667, 0.1667, 0.1685], ["Si", 0.3333, 0.5, 0.1685], ["Si", 0.5, 0.8333, 0.1685], ["Si", 0.5, 0.3333, 0.1685], ["Si", 0.6667, 0.6667, 0.1685], ["Si", 0.8333, 0.0, 0.1685], ["Si", 0.6667, 0.1667, 0.1685], ["Si", 0.8333, 0.5, 0.1685], ["Si", 0.0, 0.8333, 0.1685], ["Si", 0.0, 0.3333, 0.1685], ["C", 1.0, 0.5, 0.1824], ["C", 0.1667, 0.8333, 0.1824], ["C", 0.0, 0.0, 0.1824], ["C", 0.1667, 0.3333, 0.1824], ["C", 0.3333, 0.6667, 0.1824], ["C", 0.3333, 0.1667, 0.1824], ["C", 0.5, 0.5, 0.1824], ["C", 0.6667, 0.8333, 0.1824], ["C", 0.5, 1.0, 0.1824], ["C", 0.6667, 0.3333, 0.1824], ["C", 0.8333, 0.6667, 0.1824], ["C", 0.8333, 0.1667, 0.1824], ["Si", 1.0, 0.5, 0.2246], ["Si", 0.1667, 0.8333, 0.2246], ["Si", 0.0, 0.0, 0.2246], ["Si", 0.1667, 0.3333, 0.2246], ["Si", 0.3333, 0.6667, 0.2246], ["Si", 0.3333, 0.1667, 0.2246], ["Si", 0.5, 0.5, 0.2246], ["Si", 0.6667, 0.8333, 0.2246], ["Si", 0.5, 1.0, 0.2246], ["Si", 0.6667, 0.3333, 0.2246], ["Si", 0.8333, 0.6667, 0.2246], ["Si", 0.8333, 0.1667, 0.2246], ["C", 0.1667, 0.6667, 0.2387], ["C", 0.3333, 0.0, 0.2387], ["C", 0.1667, 0.1667, 0.2387], ["C", 0.3333, 0.5, 0.2387], ["C", 0.5, 0.8333, 0.2387], ["C", 0.5, 0.3333, 0.2387], ["C", 0.6667, 0.6667, 0.2387], ["C", 0.8333, 0.0, 0.2387], ["C", 0.6667, 0.1667, 0.2387], ["C", 0.8333, 0.5, 0.2387], ["C", 0.0, 0.8333, 0.2387], ["C", 0.0, 0.3333, 0.2387], ["H", 0.1667, 0.6667, 0.2625], ["H", 0.3333, 0.0, 0.2625], ["H", 0.1667, 0.1667, 0.2625], ["H", 0.3333, 0.5, 0.2625], ["H", 0.5, 0.8333, 0.2625], ["H", 0.5, 0.3333, 0.2625], ["H", 0.6667, 0.6667, 0.2625], ["H", 0.8333, 0.0, 0.2625], ["H", 0.6667, 0.1667, 0.2625], ["H", 0.8333, 0.5, 0.2625], ["H", 0.0, 0.8333, 0.2625], ["H", 0.0, 0.3333, 0.2625], ["O", 0.9922, 0.0132, 0.9635], ["Ti", 0.8339, 0.1491, 0.7301], ["Ti", 0.0527, 0.8781, 0.8945], ["Ti", 0.3172, 0.1696, 0.7808], ["Ga", 0.0087, 0.1486, 0.6689], ["O", 0.5139, 0.0272, 0.6473], ["O", 0.1356, 0.1038, 0.8009], ["O", 0.9705, 0.1284, 0.9126], ["O", 0.5094, 0.0181, 0.8573], ["O", 0.9605, 0.9082, 0.8589], ["O", 0.1357, 0.3142, 0.6487], ["Ga", 0.5024, 0.1847, 0.6674], ["O", 0.6736, 0.3319, 0.9626], ["O", 0.5011, 0.3061, 0.862], ["Ti", 0.2821, 0.2212, 0.7167], ["Ga", 0.5026, 0.1758, 0.8361], ["Ga", 0.7929, 0.6379, 0.7274], ["O", 0.468, 0.1148, 0.7608], ["O", 0.1137, 0.5144, 0.7557], ["Ti", 0.0702, 0.6638, 0.7853], ["O", 0.6476, 0.4391, 0.7466], ["O", 0.6601, 0.8413, 0.9639], ["O", 0.5126, 0.5175, 0.6484], ["O", 0.6586, 0.4875, 0.9138], ["O", 0.6366, 0.6649, 0.7071], ["Ga", 0.4172, 0.9457, 0.7858], ["O", 0.9809, 0.5049, 0.6486], ["O", 0.3354, 0.6866, 0.9617], ["O", 0.6558, 0.6473, 0.7986], ["O", 0.9675, 0.1188, 0.7509], ["O", 0.3367, 0.0303, 0.8126], ["Ti", 0.6772, 0.8084, 0.7823], ["O", 0.6697, 0.1953, 0.6977], ["Ga", 0.0079, 0.5256, 0.7232], ["O", 0.5414, 0.8941, 0.8023], ["O", 0.8505, 0.5265, 0.6977], ["O", 0.812, 0.3218, 0.9005], ["O", 0.337, 0.8392, 0.9167], ["O", 0.1503, 0.822, 0.6482], ["O", 0.0923, 0.3732, 0.8716], ["Ga", 0.1806, 0.5153, 0.8455], ["O", 0.4869, 0.1519, 0.915], ["Ti", 0.6627, 0.0038, 0.6703], ["Ga", 0.8258, 0.6476, 0.9267], ["Ga", 0.6609, 0.01, 0.8332], ["O", 0.6726, 0.1892, 0.818], ["O", 0.1377, 0.685, 0.6983], ["O", 0.8213, 0.1462, 0.9636], ["O", 0.6815, 0.9739, 0.7427], ["Ti", 0.9908, 0.708, 0.6736], ["O", 0.8383, 0.6823, 0.9652], ["O", 0.8174, 0.0863, 0.8614], ["Ti", 0.3615, 0.0295, 0.9397], ["Ti", 0.5987, 0.2495, 0.7345], ["O", 0.0602, 0.8103, 0.8051], ["O", 0.664, 0.8687, 0.6466], ["O", 0.6699, 0.3329, 0.648], ["Ga", 0.3126, 0.7306, 0.6831], ["O", 0.3448, 0.1694, 0.6478], ["O", 0.3576, 0.4832, 0.8487], ["O", 0.9486, 0.629, 0.7507], ["O", 0.8201, 0.482, 0.8005], ["Ga", 0.579, 0.7942, 0.7224], ["Ti", 0.1229, 0.9583, 0.8318], ["Ga", 0.9754, 0.122, 0.793], ["Ti", 0.0017, 0.9607, 0.7315], ["O", 0.1785, 0.0226, 0.9178], ["O", 0.4961, 0.7036, 0.7597], ["O", 0.9484, 0.3396, 0.7055], ["O", 0.9696, 0.282, 0.8046], ["O", 0.0234, 0.5282, 0.9616], ["O", 0.3658, 0.6299, 0.7099], ["O", 0.8239, 0.1793, 0.6471], ["Ga", 0.3482, 0.8726, 0.8748], ["O", 0.3396, 0.6686, 0.648], ["O", 0.9851, 0.997, 0.6462], ["O", 0.1829, 0.8795, 0.8647], ["O", 0.445, 0.204, 0.7058], ["O", 0.2695, 0.7836, 0.7684], ["O", 0.4841, 0.3072, 0.8023], ["Ga", 0.163, 0.1818, 0.936], ["O", 0.176, 0.0234, 0.7469], ["O", 0.7705, 0.2603, 0.7552], ["O", 0.018, 0.7034, 0.9133], ["O", 0.1718, 0.3198, 0.962], ["Ga", 0.4685, 0.5474, 0.6853], ["O", 0.3266, 0.3011, 0.755], ["Ti", 0.7945, 0.9176, 0.8788], ["O", 0.6791, 0.9358, 0.9126], ["Ga", 0.4838, 0.4802, 0.9262], ["O", 0.8303, 0.0525, 0.6937], ["O", 0.1856, 0.8507, 0.9646], ["O", 0.507, 0.8844, 0.6944], ["Ga", 0.6464, 0.4766, 0.7892], ["O", 0.3195, 0.6972, 0.862], ["Ga", 0.9213, 0.2513, 0.8879], ["Ti", 0.8269, 0.3172, 0.7955], ["O", 0.4893, 0.997, 0.9639], ["O", 0.2098, 0.1415, 0.8546], ["O", 0.326, 0.3725, 0.6965], ["Ga", 0.1576, 0.6925, 0.9419], ["O", 0.8496, 0.6776, 0.6468], ["O", 0.3213, 0.3225, 0.91], ["O", 0.9523, 0.8067, 0.7042], ["O", 0.324, 0.1573, 0.9639], ["Ga", 0.3048, 0.6353, 0.7508], ["Ga", 0.8363, 0.359, 0.6738], ["Ga", 0.6687, 0.3119, 0.922], ["O", 0.8041, 0.9693, 0.8063], ["Ga", 0.464, 0.6543, 0.8694], ["O", 0.0941, 0.1083, 0.7015], ["Ga", 0.5005, 0.7998, 0.9357], ["Ti", 0.3372, 0.31, 0.8676], ["O", 0.1116, 0.5759, 0.8152], ["Ti", 0.8309, 0.0101, 0.9419], ["O", 0.6391, 0.8019, 0.8567], ["O", 0.8166, 0.8151, 0.7523], ["O", 0.5047, 0.5146, 0.9647], ["O", 0.8572, 0.8271, 0.9101], ["O", 0.4814, 0.6425, 0.9103]]}, "structure_after_r2scan": {"lattice_angstrom": [[9.228, 5.328, 0.0], [-9.228, 5.328, 0.0], [0.0, 0.0, 44.843]], "sites_fractional": [["Si", 0.9976, 0.5006, 0.6115], ["Si", 0.1635, 0.8315, 0.6111], ["Si", 0.9981, 0.998, 0.6101], ["Si", 0.161, 0.3282, 0.6129], ["Si", 0.3319, 0.6656, 0.6117], ["Si", 0.331, 0.1666, 0.6113], ["Si", 0.4992, 0.502, 0.6128], ["Si", 0.667, 0.8379, 0.61], ["Si", 0.4994, 0.0015, 0.6101], ["Si", 0.6667, 0.3349, 0.6109], ["Si", 0.834, 0.6682, 0.6107], ["Si", 0.8312, 0.1699, 0.6099], ["C", 0.1653, 0.6657, 0.5976], ["C", 0.3314, 0.999, 0.5976], ["C", 0.1658, 0.1663, 0.5972], ["C", 0.3302, 0.4974, 0.5986], ["C", 0.4979, 0.8339, 0.5972], ["C", 0.4998, 0.335, 0.598], ["C", 0.6663, 0.6691, 0.5981], ["C", 0.833, 0.0034, 0.5965], ["C", 0.6646, 0.168, 0.5964], ["C", 0.8315, 0.5, 0.5971], ["C", 0.9993, 0.8329, 0.5964], ["C", 0.9989, 0.335, 0.5975], ["Si", 0.1662, 0.6661, 0.5553], ["Si", 0.3327, 0.9994, 0.5552], ["Si", 0.1669, 0.1669, 0.5552], ["Si", 0.3323, 0.4988, 0.5558], ["Si", 0.4994, 0.8334, 0.5549], ["Si", 0.5, 0.3339, 0.5555], ["Si", 0.6666, 0.6671, 0.5554], ["Si", 0.8333, 0.0008, 0.5547], ["Si", 0.6663, 0.1669, 0.5546], ["Si", 0.8328, 0.4997, 0.555], ["Si", 0.0, 0.8331, 0.5548], ["Si", 0.0001, 0.3338, 0.5552], ["C", 0.1667, 0.5, 0.5411], ["C", 0.3333, 0.8333, 0.5411], ["C", 0.1667, 1.0, 0.5411], ["C", 0.3333, 0.3333, 0.5411], ["C", 0.5, 0.6667, 0.5411], ["C", 0.5, 0.1667, 0.5411], ["C", 0.6667, 0.5, 0.5411], ["C", 0.8333, 0.8333, 0.5411], ["C", 0.6667, 1.0, 0.5411], ["C", 0.8333, 0.3333, 0.5411], ["C", 0.0, 0.6667, 0.5411], ["C", 0.0, 0.1667, 0.5411], ["Si", 0.1667, 0.5, 0.4988], ["Si", 0.3333, 0.8333, 0.4988], ["Si", 0.1667, 1.0, 0.4988], ["Si", 0.3333, 0.3333, 0.4988], ["Si", 0.5, 0.6667, 0.4988], ["Si", 0.5, 0.1667, 0.4988], ["Si", 0.6667, 0.5, 0.4988], ["Si", 0.8333, 0.8333, 0.4988], ["Si", 0.6667, 1.0, 0.4988], ["Si", 0.8333, 0.3333, 0.4988], ["Si", 0.0, 0.6667, 0.4988], ["Si", 0.0, 0.1667, 0.4988], ["C", 0.1667, 0.6667, 0.4848], ["C", 0.3333, 0.0, 0.4848], ["C", 0.1667, 0.1667, 0.4848], ["C", 0.3333, 0.5, 0.4848], ["C", 0.5, 0.8333, 0.4848], ["C", 0.5, 0.3333, 0.4848], ["C", 0.6667, 0.6667, 0.4848], ["C", 0.8333, 0.0, 0.4848], ["C", 0.6667, 0.1667, 0.4848], ["C", 0.8333, 0.5, 0.4848], ["C", 0.0, 0.8333, 0.4848], ["C", 0.0, 0.3333, 0.4848], ["Si", 0.1667, 0.6667, 0.4427], ["Si", 0.3333, 0.0, 0.4427], ["Si", 0.1667, 0.1667, 0.4427], ["Si", 0.3333, 0.5, 0.4427], ["Si", 0.5, 0.8333, 0.4427], ["Si", 0.5, 0.3333, 0.4427], ["Si", 0.6667, 0.6667, 0.4427], ["Si", 0.8333, 0.0, 0.4427], ["Si", 0.6667, 0.1667, 0.4427], ["Si", 0.8333, 0.5, 0.4427], ["Si", 0.0, 0.8333, 0.4427], ["Si", 0.0, 0.3333, 0.4427], ["C", 1.0, 0.5, 0.4288], ["C", 0.1667, 0.8333, 0.4288], ["C", 0.0, 0.0, 0.4288], ["C", 0.1667, 0.3333, 0.4288], ["C", 0.3333, 0.6667, 0.4288], ["C", 0.3333, 0.1667, 0.4288], ["C", 0.5, 0.5, 0.4288], ["C", 0.6667, 0.8333, 0.4288], ["C", 0.5, 1.0, 0.4288], ["C", 0.6667, 0.3333, 0.4288], ["C", 0.8333, 0.6667, 0.4288], ["C", 0.8333, 0.1667, 0.4288], ["Si", 1.0, 0.5, 0.3865], ["Si", 0.1667, 0.8333, 0.3865], ["Si", 0.0, 0.0, 0.3865], ["Si", 0.1667, 0.3333, 0.3865], ["Si", 0.3333, 0.6667, 0.3865], ["Si", 0.3333, 0.1667, 0.3865], ["Si", 0.5, 0.5, 0.3865], ["Si", 0.6667, 0.8333, 0.3865], ["Si", 0.5, 1.0, 0.3865], ["Si", 0.6667, 0.3333, 0.3865], ["Si", 0.8333, 0.6667, 0.3865], ["Si", 0.8333, 0.1667, 0.3865], ["C", 0.1667, 0.6667, 0.3725], ["C", 0.3333, 0.0, 0.3725], ["C", 0.1667, 0.1667, 0.3725], ["C", 0.3333, 0.5, 0.3725], ["C", 0.5, 0.8333, 0.3725], ["C", 0.5, 0.3333, 0.3725], ["C", 0.6667, 0.6667, 0.3725], ["C", 0.8333, 0.0, 0.3725], ["C", 0.6667, 0.1667, 0.3725], ["C", 0.8333, 0.5, 0.3725], ["C", 0.0, 0.8333, 0.3725], ["C", 0.0, 0.3333, 0.3725], ["H", 0.1667, 0.6667, 0.3486], ["H", 0.3333, 0.0, 0.3486], ["H", 0.1667, 0.1667, 0.3486], ["H", 0.3333, 0.5, 0.3486], ["H", 0.5, 0.8333, 0.3486], ["H", 0.5, 0.3333, 0.3486], ["H", 0.6667, 0.6667, 0.3486], ["H", 0.8333, 0.0, 0.3486], ["H", 0.6667, 0.1667, 0.3486], ["H", 0.8333, 0.5, 0.3486], ["H", 0.0, 0.8333, 0.3486], ["H", 0.0, 0.3333, 0.3486], ["Si", 0.0039, 0.5025, 0.9984], ["Si", 0.1706, 0.8347, 0.001], ["Si", 0.0007, 0.9989, 0.0008], ["Si", 0.1679, 0.3285, 0.9977], ["Si", 0.3346, 0.666, 0.9996], ["Si", 0.3334, 0.1647, 0.0008], ["Si", 0.501, 0.4992, 0.0], ["Si", 0.6648, 0.8304, 0.0013], ["Si", 0.5005, 0.9997, 0.0015], ["Si", 0.6697, 0.3323, 0.9985], ["Si", 0.8341, 0.6656, 0.0002], ["Si", 0.8326, 0.1651, 0.0005], ["C", 0.1692, 0.6668, 0.0139], ["C", 0.335, 0.0006, 0.015], ["C", 0.1672, 0.165, 0.0141], ["C", 0.3322, 0.4981, 0.0129], ["C", 0.4995, 0.8318, 0.0142], ["C", 0.5016, 0.3321, 0.0132], ["C", 0.6672, 0.6657, 0.0144], ["C", 0.8331, 0.998, 0.0143], ["C", 0.6678, 0.1661, 0.0141], ["C", 0.8354, 0.499, 0.0132], ["C", 0.0021, 0.8332, 0.0138], ["C", 0.0017, 0.333, 0.0121], ["Si", 0.167, 0.6663, 0.056], ["Si", 0.3335, 0.0002, 0.0566], ["Si", 0.1668, 0.1666, 0.0561], ["Si", 0.3324, 0.4994, 0.0555], ["Si", 0.4995, 0.8326, 0.0563], ["Si", 0.5005, 0.3331, 0.0557], ["Si", 0.6666, 0.6664, 0.0562], ["Si", 0.8332, 0.9995, 0.0563], ["Si", 0.667, 0.1669, 0.0561], ["Si", 0.8337, 0.4995, 0.0555], ["Si", 0.0005, 0.8334, 0.0561], ["Si", 0.0005, 0.3336, 0.0553], ["C", 0.1667, 0.5, 0.0701], ["C", 0.3333, 0.8333, 0.0701], ["C", 0.1667, 1.0, 0.0701], ["C", 0.3333, 0.3333, 0.0701], ["C", 0.5, 0.6667, 0.0701], ["C", 0.5, 0.1667, 0.0701], ["C", 0.6667, 0.5, 0.0701], ["C", 0.8333, 0.8333, 0.0701], ["C", 0.6667, 1.0, 0.0701], ["C", 0.8333, 0.3333, 0.0701], ["C", 0.0, 0.6667, 0.0701], ["C", 0.0, 0.1667, 0.0701], ["Si", 0.1667, 0.5, 0.1123], ["Si", 0.3333, 0.8333, 0.1123], ["Si", 0.1667, 1.0, 0.1123], ["Si", 0.3333, 0.3333, 0.1123], ["Si", 0.5, 0.6667, 0.1123], ["Si", 0.5, 0.1667, 0.1123], ["Si", 0.6667, 0.5, 0.1123], ["Si", 0.8333, 0.8333, 0.1123], ["Si", 0.6667, 1.0, 0.1123], ["Si", 0.8333, 0.3333, 0.1123], ["Si", 0.0, 0.6667, 0.1123], ["Si", 0.0, 0.1667, 0.1123], ["C", 0.1667, 0.6667, 0.1264], ["C", 0.3333, 0.0, 0.1264], ["C", 0.1667, 0.1667, 0.1264], ["C", 0.3333, 0.5, 0.1264], ["C", 0.5, 0.8333, 0.1264], ["C", 0.5, 0.3333, 0.1264], ["C", 0.6667, 0.6667, 0.1264], ["C", 0.8333, 0.0, 0.1264], ["C", 0.6667, 0.1667, 0.1264], ["C", 0.8333, 0.5, 0.1264], ["C", 0.0, 0.8333, 0.1264], ["C", 0.0, 0.3333, 0.1264], ["Si", 0.1667, 0.6667, 0.1685], ["Si", 0.3333, 0.0, 0.1685], ["Si", 0.1667, 0.1667, 0.1685], ["Si", 0.3333, 0.5, 0.1685], ["Si", 0.5, 0.8333, 0.1685], ["Si", 0.5, 0.3333, 0.1685], ["Si", 0.6667, 0.6667, 0.1685], ["Si", 0.8333, 0.0, 0.1685], ["Si", 0.6667, 0.1667, 0.1685], ["Si", 0.8333, 0.5, 0.1685], ["Si", 0.0, 0.8333, 0.1685], ["Si", 0.0, 0.3333, 0.1685], ["C", 1.0, 0.5, 0.1824], ["C", 0.1667, 0.8333, 0.1824], ["C", 0.0, 0.0, 0.1824], ["C", 0.1667, 0.3333, 0.1824], ["C", 0.3333, 0.6667, 0.1824], ["C", 0.3333, 0.1667, 0.1824], ["C", 0.5, 0.5, 0.1824], ["C", 0.6667, 0.8333, 0.1824], ["C", 0.5, 1.0, 0.1824], ["C", 0.6667, 0.3333, 0.1824], ["C", 0.8333, 0.6667, 0.1824], ["C", 0.8333, 0.1667, 0.1824], ["Si", 1.0, 0.5, 0.2246], ["Si", 0.1667, 0.8333, 0.2246], ["Si", 0.0, 0.0, 0.2246], ["Si", 0.1667, 0.3333, 0.2246], ["Si", 0.3333, 0.6667, 0.2246], ["Si", 0.3333, 0.1667, 0.2246], ["Si", 0.5, 0.5, 0.2246], ["Si", 0.6667, 0.8333, 0.2246], ["Si", 0.5, 1.0, 0.2246], ["Si", 0.6667, 0.3333, 0.2246], ["Si", 0.8333, 0.6667, 0.2246], ["Si", 0.8333, 0.1667, 0.2246], ["C", 0.1667, 0.6667, 0.2387], ["C", 0.3333, 0.0, 0.2387], ["C", 0.1667, 0.1667, 0.2387], ["C", 0.3333, 0.5, 0.2387], ["C", 0.5, 0.8333, 0.2387], ["C", 0.5, 0.3333, 0.2387], ["C", 0.6667, 0.6667, 0.2387], ["C", 0.8333, 0.0, 0.2387], ["C", 0.6667, 0.1667, 0.2387], ["C", 0.8333, 0.5, 0.2387], ["C", 0.0, 0.8333, 0.2387], ["C", 0.0, 0.3333, 0.2387], ["H", 0.1667, 0.6667, 0.2625], ["H", 0.3333, 0.0, 0.2625], ["H", 0.1667, 0.1667, 0.2625], ["H", 0.3333, 0.5, 0.2625], ["H", 0.5, 0.8333, 0.2625], ["H", 0.5, 0.3333, 0.2625], ["H", 0.6667, 0.6667, 0.2625], ["H", 0.8333, 0.0, 0.2625], ["H", 0.6667, 0.1667, 0.2625], ["H", 0.8333, 0.5, 0.2625], ["H", 0.0, 0.8333, 0.2625], ["H", 0.0, 0.3333, 0.2625], ["O", 0.994, 0.0074, 0.9636], ["Ti", 0.8487, 0.1344, 0.7292], ["Ti", 0.0622, 0.861, 0.8943], ["Ti", 0.3307, 0.1428, 0.7803], ["Ga", 0.0293, 0.1393, 0.6695], ["O", 0.5143, 0.019, 0.648], ["O", 0.1504, 0.0824, 0.8004], ["O", 0.9712, 0.1102, 0.9123], ["O", 0.5239, 0.0037, 0.8573], ["O", 0.979, 0.899, 0.8586], ["O", 0.1382, 0.3072, 0.649], ["Ga", 0.4959, 0.1744, 0.6651], ["O", 0.6758, 0.3278, 0.9628], ["O", 0.5213, 0.2933, 0.8615], ["Ti", 0.2964, 0.2006, 0.7172], ["Ga", 0.521, 0.162, 0.8352], ["Ga", 0.8037, 0.6175, 0.7267], ["O", 0.4804, 0.0874, 0.7602], ["O", 0.1238, 0.4949, 0.7552], ["Ti", 0.0749, 0.6412, 0.7859], ["O", 0.6629, 0.417, 0.7462], ["O", 0.6612, 0.8398, 0.964], ["O", 0.511, 0.5089, 0.6486], ["O", 0.6682, 0.4746, 0.914], ["O", 0.6454, 0.6453, 0.7078], ["Ga", 0.4297, 0.9227, 0.7864], ["O", 0.9836, 0.5016, 0.6485], ["O", 0.3378, 0.6788, 0.9618], ["O", 0.6688, 0.6236, 0.7981], ["O", 0.9835, 0.101, 0.7499], ["O", 0.3521, 0.011, 0.8128], ["Ti", 0.6924, 0.7865, 0.7821], ["O", 0.6876, 0.1761, 0.7005], ["Ga", 0.0223, 0.5131, 0.7226], ["O", 0.5575, 0.8761, 0.8026], ["O", 0.8587, 0.5095, 0.6976], ["O", 0.8177, 0.3026, 0.9018], ["O", 0.3519, 0.8309, 0.9167], ["O", 0.1513, 0.8149, 0.6479], ["O", 0.1001, 0.3643, 0.873], ["Ga", 0.1929, 0.4986, 0.8458], ["O", 0.4924, 0.1424, 0.9151], ["Ti", 0.6709, 0.999, 0.6708], ["Ga", 0.838, 0.6315, 0.9273], ["Ga", 0.6737, 0.991, 0.8336], ["O", 0.6935, 0.1741, 0.8183], ["O", 0.1482, 0.6727, 0.698], ["O", 0.8236, 0.1461, 0.9634], ["O", 0.6997, 0.957, 0.7416], ["Ti", 0.9964, 0.6894, 0.6715], ["O", 0.8368, 0.6784, 0.9647], ["O", 0.8311, 0.0728, 0.8609], ["Ti", 0.3661, 0.019, 0.9397], ["Ti", 0.614, 0.2257, 0.7345], ["O", 0.0728, 0.7897, 0.8059], ["O", 0.6677, 0.8656, 0.6465], ["O", 0.6692, 0.324, 0.6488], ["Ga", 0.3252, 0.7212, 0.6839], ["O", 0.3383, 0.1631, 0.6476], ["O", 0.3695, 0.4658, 0.8495], ["O", 0.9624, 0.6148, 0.7504], ["O", 0.8413, 0.4677, 0.7995], ["Ga", 0.5892, 0.7777, 0.7224], ["Ti", 0.1355, 0.9419, 0.8322], ["Ga", 0.9896, 0.0997, 0.7919], ["Ti", 0.0149, 0.9392, 0.7311], ["O", 0.1813, 0.0091, 0.9175], ["O", 0.5089, 0.6879, 0.7599], ["O", 0.9616, 0.3281, 0.7049], ["O", 0.989, 0.2607, 0.8042], ["O", 0.0228, 0.5218, 0.9621], ["O", 0.3771, 0.6151, 0.7101], ["O", 0.8201, 0.1758, 0.6473], ["Ga", 0.3619, 0.8588, 0.8746], ["O", 0.3404, 0.6653, 0.6476], ["O", 0.9895, 0.9883, 0.6458], ["O", 0.1953, 0.8631, 0.8652], ["O", 0.458, 0.1839, 0.7049], ["O", 0.2805, 0.7606, 0.7697], ["O", 0.5037, 0.2835, 0.8017], ["Ga", 0.1746, 0.1721, 0.9374], ["O", 0.1913, 0.0036, 0.7466], ["O", 0.7856, 0.24, 0.7564], ["O", 0.0295, 0.6879, 0.9138], ["O", 0.1719, 0.311, 0.9616], ["Ga", 0.4752, 0.5294, 0.6864], ["O", 0.3486, 0.2799, 0.7553], ["Ti", 0.8062, 0.9058, 0.8802], ["O", 0.6888, 0.9204, 0.9122], ["Ga", 0.4945, 0.4675, 0.9266], ["O", 0.8468, 0.0454, 0.6923], ["O", 0.1907, 0.843, 0.9643], ["O", 0.5173, 0.8725, 0.6954], ["Ga", 0.6633, 0.4549, 0.7885], ["O", 0.3333, 0.6838, 0.8612], ["Ga", 0.9284, 0.2361, 0.8877], ["Ti", 0.8488, 0.3007, 0.7959], ["O", 0.492, 0.9992, 0.9648], ["O", 0.2326, 0.1293, 0.8537], ["O", 0.3353, 0.354, 0.698], ["Ga", 0.1656, 0.6816, 0.943], ["O", 0.8522, 0.6695, 0.647], ["O", 0.3333, 0.3085, 0.9102], ["O", 0.9617, 0.7878, 0.7041], ["O", 0.3219, 0.148, 0.9636], ["Ga", 0.3157, 0.6166, 0.7517], ["Ga", 0.8443, 0.3453, 0.6734], ["Ga", 0.6753, 0.2978, 0.9228], ["O", 0.8197, 0.9468, 0.8055], ["Ga", 0.4774, 0.6405, 0.8688], ["O", 0.1096, 0.0873, 0.7012], ["Ga", 0.5043, 0.7813, 0.9351], ["Ti", 0.3575, 0.2953, 0.868], ["O", 0.1173, 0.5498, 0.8153], ["Ti", 0.8352, 0.0087, 0.9433], ["O", 0.6529, 0.7908, 0.857], ["O", 0.831, 0.796, 0.7525], ["O", 0.5043, 0.5108, 0.9645], ["O", 0.8652, 0.8032, 0.9078], ["O", 0.4897, 0.6283, 0.91]]}, "definitions": "The barrier for holes is the channel's valence edge less the insulator's, and that for electrons is the insulator's conduction edge less the channel's. By our own rule, the glass's valence edge passes over one filled level for every 20 anions, which in oxides usually puts it 0.2 to 0.7 eV under the highest, and with nitrogen can put it further. Its conduction edge passes over up to as many empty levels that are spread over fewer than ten atoms.", "run_times": ["r²SCAN and HSE06 on the channel's crystal (8 atoms): 8 s on 16 vCPUs (Intel Xeon).", "melt, quench and vibrations of the glass with PET-MAD, 6 runs (116 atoms): 2,229 to 3,043 s each on 4 vCPUs (AMD EPYC).", "r²SCAN relaxation of the glass in the DFT code, 6 runs (116 atoms): 221 to 448 s each on 16 vCPUs (AMD EPYC).", "levels of the glass in the DFT code, once with HSE06 and twice with dielectric-dependent PBE0, 6 runs (116 atoms): 527 to 951 s each on 16 vCPUs (AMD EPYC, Intel Xeon).", "melt and quench of the insulator on the channel with PET-MAD, 10 runs (288 atoms): 1,259 to 1,752 s each on 16 vCPUs (AMD EPYC).", "r²SCAN relaxation of the stack in the DFT code, 10 runs (384 atoms): 227 to 689 s each on 16 vCPUs (AMD EPYC, Intel Xeon)."]}